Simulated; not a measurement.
{"formula": "Hf3CoIn", "space_group": "P2_1/m", "property": "Bader charges", "method": {"name": "r²SCAN, with Bader's analysis of the density", "program": "our DFT code", "known_error": "In our tests on over 100 crystals, our DFT code's and VASP's mean charges of an element differed by 0.01 e in the median, and by about 0.3 e at most, in perchlorates, where our DFT code's match a calculation with all the electrons."}, "notes": ["Sites are numbered by element in the order of the structure's list, and are given only where an element's atoms differ by 0.05 e or more.", "A Bader charge is not an oxidation state: in a salt it's usually smaller, and in an alloy it also counts how the atoms share the space.", "Our own script averages the atoms' charges, and gives any maximum of the density on a bond between two like atoms of a non-metal or metalloid to those atoms.", "Electrons between the atoms, as in an electride, count as an atom's unless the density has a maximum there.", "The values leave out spin–orbit coupling.", "The remaining notes are on the crystal's structure and ground state.", "r²SCAN puts the magnetic metals Cr, Fe and Co too low in energy beside many of their compounds, so one that has been made can seem unstable, most of all where that element is among its competing phases."], "values": {"mean_charges_e": {"Hf": 0.91, "Co": -1.81, "In": -0.91}, "charges_of_unlike_sites_e": {"Hf1": 0.97, "Hf2": 0.55, "Hf3": 1.2}, "mean_basin_volumes_Å3": {"Hf": 17.8, "Co": 19.3, "In": 26.4}}, "structure": {"cell": {"a": 7.26, "b": 3.328, "c": 8.403, "beta": 102.15}, "sites": [["Hf", "2e", 0.1189, 0.25, 0.143], ["Hf", "2e", 0.6787, 0.25, 0.0874], ["Hf", "2e", 0.8156, 0.25, 0.4877], ["Co", "2e", 0.1124, 0.25, 0.7227], ["In", "2e", 0.5283, 0.25, 0.7057]], "relaxed_in": "r²SCAN", "starting_structure": "a calculated one from the Alexandria database"}, "ground_state": {"method": "r²SCAN", "program": "our DFT code", "energy_above_hull_meV_per_atom": 110, "magnetic_order": "none"}, "run_times": {"this_property": ["Our DFT code, r²SCAN single point with Bader charges (10 atoms, 440 k-points): 22 s on 16 vCPUs (AMD EPYC)."]}}